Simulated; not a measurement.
{"formula": "ZnMnF6", "space_group": "P-31c", "property": "magnetic ordering temperature, exchange couplings and magnons", "method": {"name": "r²SCAN+U (U = 1.7 eV on Mn) fit to collinear orders' energies, with a classical Monte Carlo", "program": "The DFT code and UppASD 6.0.2", "known_error": "On oxides and fluorides with a U it was mostly too low, and came within a quarter of the measured ordering temperature for 7 of 9 in our first test but only 1 of 11 in a second, where it gave 0.1 to 2 times the measured one, and it was far too high for a ferromagnetic iodide."}, "notes": ["These values belong to the calculated collinear order, which may well not be the real one, and another order would have others.", "The couplings are from the energies of collinear orders, with the relaxed crystal held. 11 runs were made, in cells of up to 32 atoms. The k-meshes have 24 to 75 points.", "The magnons are from linear spin-wave theory without anisotropy.", "The Curie–Weiss temperature is much rougher than an ordering temperature, and can have the wrong sign where couplings compete.", "A coupling's neighbours are the number of such pairs that an atom of its first site has, on average.", "With the same couplings, quantum spins S would have mean-field and Curie–Weiss temperatures (S + 1)/S times as large as these classical ones.", "With a U the couplings and magnons may still be too strong. Classical spins order too low, which can hide that in the temperature.", "The remaining notes are on the crystal's structure and ground state.", "In our tests on five chlorides and bromides, the gap in r²SCAN with a U was up to 1.5 eV too narrow. We have tested no fluoride, whose gap may be several eV too narrow.", "r²SCAN+U can choose the wrong magnetic order, or give one to a crystal that really has none."], "caution": "The crystal's structure or ground state is in some doubt; see the notes after the results.", "values": {"curie_temperature_K": 5.4, "mean_field_temperature_K": 7.1, "curie_weiss_temperature_K": 7.1, "model_keeps_the_order": true, "magnon_bandwidth_meV": 2.0, "spin_wave_stiffness_meV_Å2": 4.7, "exchange_stiffness_pJ_per_m": 0.06, "mean_spins_with_what_they_induce_μB": {"Mn": 3.0}, "chief_couplings": [{"pair": "Mn–Mn", "distance_Å": 4.51, "neighbours": 2, "J_meV": 0.31}, {"pair": "Mn–Mn", "distance_Å": 4.83, "neighbours": 6, "J_meV": 0.19}, {"pair": "Mn–Mn", "distance_Å": 6.61, "neighbours": 6, "J_meV": 0.01}]}, "measured": ["Measured on ZnMnF6 (R-3): Curie temperature 9.5 K.", "Measured on ZnMnF6 (LiSbF6 type, R-3): Curie-Weiss temperature 6 K."], "structure": {"cell": {"a": 4.831, "c": 9.017}, "sites": [["Zn", "2c", "1/3", "2/3", 0.25], ["Mn", "2b", 0, 0, 0], ["F", "12i", 0.0167, 0.314, 0.1168]], "relaxed_in": "r²SCAN+U (U = 1.7 eV on Mn)", "starting_structure": "a calculated one from the Alexandria database"}, "ground_state": {"method": "r²SCAN+U", "program": "dft", "energy_above_hull_meV_per_atom": 8, "magnetic_order": "ferromagnetic", "kind_of_order_is_decided_in_this_method": false}, "notes_on_the_results": {"notes": ["They are fitted to E = −Σ J e·e over pairs of unit vectors, so a positive J favours parallel spins. There are 4 couplings, out to 9.0 Å, which take in those of longer bonds. Of the couplings, 1 is too small to tell from none, and taken as none. The fit has no separate term for 2 bonds within that reach, the shortest at 6.61 Å, so their couplings are either missing or taken in by others. The fit misses the energies by 0.00 meV per spin, where those energies span 1.4 meV per spin.", "All of one atom's couplings add up to: Mn +1.84 meV.", "In the model this order is stable against every small turn, so no spiral, canting or other order lies lower.", "The remaining notes are on the crystal's structure and ground state.", "The crystal lies 8 meV per atom above another structure of this formula, one from the Materials Project in space group R-3.", "The magnetic order is undecided, since the lowest states are too close to rank with confidence.", "The gap depends on the order: in r²SCAN+U and on the same k-points, another state, with opposed spins and no net moment, has a gap that is 0.14 eV wider."]}, "run_times": {"this_property": ["r²SCAN+U single point, 2 runs (16 atoms, 75 k-points, spin-polarised): 12 to 15 s each on 4 vCPUs (AMD EPYC).", "r²SCAN+U single point, 9 runs (32 atoms, spin-polarised): from 5 s to 13 s (both of those: 24 k-points) on 16 vCPUs (AMD EPYC), summing to 86 s.", "UppASD, classical Heisenberg Monte Carlo temperature scan with the model's ground state and spin waves (2 spins and 14 couplings per cell, supercells of some thousands of spins): 22 s on 16 vCPUs (AMD EPYC).", "Together these used 31 vCPU-minutes."]}}